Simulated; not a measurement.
{"formula": "LaY2Cu3", "space_group": "P4/mmm", "property": "Bader charges", "method": {"name": "r²SCAN, with Bader's analysis of the density", "program": "our DFT code", "known_error": "In our tests on over 100 crystals, our DFT code's and VASP's mean charges of an element differed by 0.01 e in the median, and by about 0.3 e at most, in perchlorates, where our DFT code's match a calculation with all the electrons."}, "notes": ["Sites are numbered by element in the order of the structure's list, and are given only where an element's atoms differ by 0.05 e or more.", "A Bader charge is not an oxidation state: in a salt it's usually smaller, and in an alloy it also counts how the atoms share the space.", "Our own script averages the atoms' charges, and gives any maximum of the density on a bond between two like atoms of a non-metal or metalloid to those atoms.", "Electrons between the atoms, as in an electride, count as an atom's unless the density has a maximum there."], "values": {"mean_charges_e": {"La": 1.14, "Y": 1.52, "Cu": -1.39}, "charges_of_unlike_sites_e": {"Cu1": -1.47, "Cu2": -1.35}, "mean_basin_volumes_Å3": {"La": 24.1, "Y": 16.7, "Cu": 24.5}}, "structure": {"cell": {"a": 3.514, "c": 10.613}, "sites": [["La", "1a", 0, 0, 0], ["Y", "2g", 0, 0, 0.3387], ["Cu", "1d", 0.5, 0.5, 0.5], ["Cu", "2h", 0.5, 0.5, 0.188]], "relaxed_in": "r²SCAN", "starting_structure": "a calculated one from the Alexandria database"}, "ground_state": {"method": "r²SCAN", "program": "our DFT code", "energy_above_hull_meV_per_atom": 35, "magnetic_order": "none"}, "run_times": {"this_property": ["Our DFT code, r²SCAN single point with Bader charges (6 atoms, 726 k-points): 17 s on 4 vCPUs (AMD EPYC)."]}}